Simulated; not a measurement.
{"formula": "LaMgAuZn", "space_group": "F-43m", "property": "orbital make-up of the electronic states", "method": {"name": "r²SCAN, with Löwdin's projections of the states", "program": "our DFT code", "known_error": "In our tests on 61 crystals, our DFT code and VASP agreed within 0.05 eV on a centre and 1 point on a share nine times in ten, but another choice of orbitals often changes a share by 10 to 60% of itself, and typically moves a centre by 0.1 eV, or by 0.3 for an early metal's d and 0.7 for a metal's p."}, "notes": ["Our DFT code projects the states on free atoms' orbitals, made orthogonal by Löwdin's method, and our own script averages over energy, so counts and shares are approximate.", "A shell's centre is the mean energy of the middle 80% of its filled states, over all its element's atoms, and its marks are the means around their 10% and 90% points. Its count includes its share of the bonds, so a formally empty shell has one too.", "In our tests against measurement (in arXiv:1505.05245 and arXiv:2007.11150), r²SCAN put the d states of Zn and Cd 1.6 to 3.2 eV too high.", "Energies are from the Fermi level, and states are counted down to −12 eV, or −17 for La 5d and Zn 3d. A shell may have gaps between its marks, so its centre is a mean and needn't be a level. Weight in a distant band can pull a mark far out, and the centre too.", "Densities of states are of both spins, and are converged to about 5%, except beside narrow peaks and in dips. Those at the Fermi level are averaged over about 0.1 eV, so beside a steep edge they take in its tail.", "The d shell of La is wide enough to take in part of the neighbours' states, so its weight in the filled states and at the Fermi level can be too high.", "The f shell of La is empty in the free atom, so its count is mixed in from other states, and its weight in the filled states and at the Fermi level depends much on the projection.", "These states are calculated without spin–orbit coupling, which would split Au 5d."], "caution": "Some of these results are doubtful; see the notes after them.", "structure": {"cell": {"a": 7.111}, "sites": [["La", "4a", 0, 0, 0], ["Mg", "4b", 0.5, 0.5, 0.5], ["Au", "4c", 0.25, 0.25, 0.25], ["Zn", "4d", 0.75, 0.75, 0.75]], "relaxed_in": "r²SCAN", "starting_structure": "a calculated one from the Alexandria database"}, "values": {"filled_shells": {"La 5d": {"electrons_per_atom": 3.2, "centre_eV": -2.01, "lower_mark_eV": -5.1, "upper_mark_eV": -0.2}, "La 4f": {"electrons_per_atom": 0.2, "centre_eV": -1.97, "lower_mark_eV": -4.9, "upper_mark_eV": -0.2}, "Au 5d": {"electrons_per_atom": 9.6, "centre_eV": -4.62, "lower_mark_eV": -5.1, "upper_mark_eV": -4.0}, "Zn 3d": {"electrons_per_atom": 10.0, "centre_eV": -7.3, "lower_mark_eV": -7.3, "upper_mark_eV": -7.2}}, "states_at_the_fermi_level_per_eV_per_atom": 0.49, "mean_states_per_eV_per_atom_in_ranges_from_the_fermi_level": {"−1.5 to 0 eV": 0.51, "−0.3 to 0 eV": 0.72, "0 to 0.3 eV": 0.34, "0 to 1.5 eV": 0.38}, "shares_at_the_fermi_level_percent": {"La 5d": 48, "La 4f": 5, "Au 5d": 3, "the rest": 44}, "states_at_the_fermi_level_per_eV_per_atom_of_its_element": {"La 5d": 0.93, "La 4f": 0.095, "Au 5d": 0.06, "Zn 3d": 0.008}}, "ground_state": {"method": "r²SCAN", "program": "our DFT code", "energy_above_hull_meV_per_atom": 55, "magnetic_order": "none"}, "notes_on_the_results": {"notes": ["Within 1.5 eV of the Fermi level the density of states, per eV and atom and averaged over about 0.1 eV, is highest (0.96) at −0.30 eV. It stays above half of that from −0.62 to +0.03 eV. Within 1.5 eV of the Fermi level it is lowest (0.27) at +0.35 eV.", "The rest of the states lies in shells that aren't named, such as most elements' outer s, or in no orbital, as between the atoms. At the Fermi level it is so large that the named shells are a poor description. Most metals' empty p shells aren't projected on, so their neighbours' counts and shares take in part of that weight."]}, "run_times": {"this_property": ["Our DFT code, r²SCAN single point with density of states (4 atoms, 9×9×9 k-mesh, 16×16×16 k-mesh for the density of states): 23 s on 4 vCPUs (AMD EPYC)."]}}